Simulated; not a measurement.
{"formula": "BiCuO2", "space_group": "P2_1/m", "property": "Seebeck coefficient against doping and temperature", "of": {"carriers": "holes"}, "method": {"name": "Boltzmann equation at a constant relaxation time, on HSE06's bands with spin–orbit coupling, as our own script fitted them to its levels and r²SCAN's", "program": "The DFT code and BoltzTraP2 26.3.1", "known_error": "In our tests on 16 doped crystals with gaps under 1 eV in r²SCAN, it missed 66 measured coefficients by 20 μV/K in the median, and nine in ten by under 70."}, "notes": ["BoltzTraP2 interpolated the bands from 400 k-points that symmetry leaves distinct, and misses further points near the edges by about 3 meV.", "Each mass is that of one parabolic band with as many holes and the same conductivity or Seebeck coefficient.", "The values without an axis are for grains of all orientations side by side. In so low a symmetry the axes are the conductivity's principal ones, which are found anew at each doping and temperature.", "While one sign of carrier conducts, the coefficient depends on how the relaxation time changes with energy, and not on its length. The second set of values has scattering in proportion to the density of states, which in doped crystals missed measurements by more, nearly always falling short, and sometimes had the wrong sign.", "Doping only moves the Fermi level in the static crystal's bands, which is crude at 10²¹ per cm³. Phonon drag and polarons are left out, and whether the crystal can be so doped or so heated isn't calculated.", "The remaining notes are on the crystal's structure and ground state.", "r²SCAN binds monovalent Cu in oxides too weakly against divalent Cu and the metal, by about 0.1 eV for each Cu atom in our test against measurement. So it makes Cu₂O unstable against CuO and Cu, though the real one is stable.", "r²SCAN+rVV10 puts Cu's and Ag's filled d levels too high, so such a compound's gap is typically 0.8 to 1.5 eV too narrow, and can close."], "caution": "Some of these results are doubtful; see the notes after them.", "values": {"net_doping_per_cm3": [1e+18, 1e+19, 1e+20, 1e+21], "seebeck_coefficient_microvolt_per_K": {"300 K": [652, 455, 264, 116], "600 K": [763, 565, 368, 185], "900 K": [810, 612, 414, 221]}, "seebeck_coefficient_with_scattering_by_density_of_states_microvolt_per_K": {"300 K": [574, 376, 187, 50], "600 K": [686, 488, 293, 125], "900 K": [756, 560, 364, 183]}, "seebeck_coefficient_by_axis_microvolt_per_K": {"best conducting": {"300 K": [646, 449, 259, 117], "600 K": [766, 568, 372, 192], "900 K": [816, 618, 420, 228]}, "second": {"300 K": [648, 451, 259, 101], "600 K": [740, 542, 345, 157], "900 K": [782, 584, 386, 192]}, "third": {"300 K": [696, 498, 306, 145], "600 K": [797, 599, 401, 209], "900 K": [834, 636, 437, 240]}}, "conductivity_over_relaxation_time_1e18_per_ohm_m_s": {"300 K": [0.018, 0.18, 1.7, 14], "600 K": [0.014, 0.14, 1.4, 12], "900 K": [0.011, 0.11, 1.1, 11]}, "conductivity_over_relaxation_time_by_axis_1e18_per_ohm_m_s": {"best conducting": {"300 K": [0.03, 0.3, 2.9, 23], "600 K": [0.023, 0.23, 2.3, 21], "900 K": [0.02, 0.2, 1.9, 18]}, "second": {"300 K": [0.018, 0.17, 1.7, 14], "600 K": [0.012, 0.12, 1.2, 10], "900 K": [0.009, 0.09, 0.89, 7.9]}, "third": {"300 K": [0.0056, 0.056, 0.57, 6.3], "600 K": [0.006, 0.06, 0.6, 6.1], "900 K": [0.0058, 0.058, 0.58, 5.7]}}, "undoped_seebeck_coefficient_microvolt_per_K": {"900 K": -623}, "undoped_seebeck_coefficient_with_scattering_by_density_of_states_microvolt_per_K": {"900 K": -967}, "undoped_seebeck_coefficient_by_axis_microvolt_per_K": {"best conducting": {"900 K": -827}, "second": {"900 K": -377}, "third": {"900 K": -637}}, "undoped_conductivity_over_relaxation_time_1e18_per_ohm_m_s": {"900 K": 0.0002}, "undoped_conductivity_over_relaxation_time_by_axis_1e18_per_ohm_m_s": {"best conducting": {"900 K": 0.00025}, "second": {"900 K": 0.00021}, "third": {"900 K": 0.00013}}, "undoped_carriers_of_each_sign_per_cm3": {"900 K": 3200000000000000.0}, "fermi_level_below_the_valence_band_top_eV": {"300 K": [-0.13, -0.07, -0.01, 0.08], "600 K": [-0.33, -0.21, -0.09, 0.05], "900 K": [-0.55, -0.37, -0.19, 0.0]}, "conductivity_mass_in_electron_masses": {"300 K": [1.6, 1.6, 1.6, 2.0], "600 K": [2.1, 2.1, 2.1, 2.3], "900 K": [2.5, 2.5, 2.5, 2.6]}, "seebeck_mass_in_electron_masses": {"300 K": [3.4, 3.4, 3.5, 4.3], "600 K": [4.0, 4.0, 4.1, 4.2], "900 K": [3.9, 3.9, 3.9, 3.8]}, "highest_power_factor_over_relaxation_time_1e10_W_per_m_K2_s": {"300 K": 19, "600 K": 42, "900 K": 52}, "doping_at_that_power_factor_per_cm3": {"300 K": 1e+21, "600 K": 1e+21, "900 K": 1e+21}, "seebeck_coefficient_at_that_power_factor_microvolt_per_K": {"300 K": 116, "600 K": 185, "900 K": 221}, "gap_of_these_bands_eV": 1.75}, "structure": {"cell": {"a": 6.019, "b": 3.559, "c": 6.624, "beta": 117.71}, "sites": [["Bi", "2e", 0.0864, 0.25, 0.2723], ["Cu", "2e", 0.4667, 0.25, 0.8393], ["O", "2e", 0.1248, 0.25, 0.6964], ["O", "2e", 0.7994, 0.25, 0.9205]], "relaxed_in": "r²SCAN+rVV10", "starting_structure": "a calculated one from the Materials Project"}, "ground_state": {"method": "r²SCAN+rVV10", "program": "dft", "energy_above_hull_meV_per_atom": 63, "magnetic_order": "none"}, "notes_on_the_results": {"notes": ["The bands are r²SCAN's, corrected by a fit to HSE06's own levels at 59 k-points. Near the edges the fit misses a point that is left out of it by about 7 meV, on average.", "The bands have a gap of 1.75 eV, against a gap of 0.95 eV in r²SCAN with spin–orbit coupling.", "Within 0.3 eV of their top, the valence bands have maxima at a point near k = (0.49, 0.34, −0.45) (2 valleys). Here k is in the reciprocal axes of the conventional cell. Valleys with a barrier of under 15 meV between them count as one.", "The undoped values hang on the gap, and the coefficient above all on the assumption that electrons and holes have the same relaxation time. At 900 K they hold only for a perfect crystal, since a real one's defects can outnumber so few carriers. At 900 K the coefficient can be tens of μV/K off, since the sums count no state over 18 kT from the Fermi level. At 300 and 600 K the gap is too wide for the sums to give them.", "The highest power factor is sought among the dopings of 10¹⁷ to 10²¹ per cm³ that give the coefficient the carriers' own sign, and leave the Fermi level within 0.5 eV of the gap. At 300, 600 and 900 K it is still rising at one of those limits.", "The remaining notes are on the crystal's structure and ground state.", "Learned potentials relaxed some other structures of this formula and put them higher, and DFT didn't calculate them, so one may still be lower."]}, "run_times": {"this_property": ["r²SCAN single point, 2 runs (8 atoms): 7 s (80 k-points) and 12 s (288 k-points) on 4 vCPUs (AMD EPYC).", "r²SCAN single point with band energies, 3 runs (8 atoms, 80 k-points): from 9 s (bands at 42 k-points) to 17 s (bands at 153 k-points) on 4 vCPUs (AMD EPYC), summing to 35 s.", "r²SCAN+SOC single point with band energies, 6 runs (8 atoms, 80 k-points): from 9 s (bands at 15 k-points) to 21 s (bands at 154 k-points) on 16 vCPUs (AMD EPYC), summing to 85 s.", "r²SCAN+SOC single point with band energies (8 atoms, 80 k-points, bands at 5 k-points): 17 s on 4 vCPUs (AMD EPYC).", "Gaussian-process model of a hybrid's correction to the bands, 4 runs: 2 s each on 4 vCPUs (AMD EPYC), summing to 8 s.", "HSE06+SOC single point with band energies, 3 runs (8 atoms, 45 k-points, light settings): from 46 s to 49 s (both of those: bands at 13 k-points) on 16 vCPUs (AMD EPYC), summing to 2.4 min.", "BoltzTraP2, band interpolation and Boltzmann transport (8 atoms, 8 bands, 400 irreducible k-points): 6 s on 4 vCPUs (AMD EPYC).", "BoltzTraP2, band interpolation and search for valleys (8 atoms, 8 bands, 400 irreducible k-points): 5 s on 4 vCPUs (AMD EPYC).", "Together these used 67 vCPU-minutes."]}}